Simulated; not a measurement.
{"material": "amorphous SiO₂/largely crystalline HfO₂ with an oxide layer of 75% Nb and 25% Ta", "family": "dipole layers between amorphous silica and largely crystalline hafnia", "design": {"dopant": "Ta", "codopant": "Nb", "share": 75}, "added_cations_1e14_per_cm2": {"Nb": 5.44, "Ta": 1.81}, "method": "Learned potentials made this structure. NEP89 quenched the two films, and PET-MAD relaxed them, and then, with every mass set to 25 u, melted the middle of the stack at 5000 K, held it at 3200 K for 4.5 ps, cooled it to 1400 K in 9 ps and then to 100 K, and relaxed it. r²SCAN at 500 eV (PAW, Γ point, dipole correction) then relaxed it for up to 12 steps, towards 0.12 eV/Å. Atoms tagged 0 stayed where the potentials put them, and those tagged 2 moved as one body. The undoped stacks' and crystalline oxides' values were calculated beforehand in the DFT code, with the same PAW files. A threshold shift is the vacuum step of a blank, which is the same stack with a layer of HfO₂, less this stack's.", "check_against_measurements": "This method missed its check: for six elements, differences between mean shifts were 0.32 V off, where 0.25 was allowed and predicting no change gives 0.44. That supports a large change's direction, and not its size. The other quantities are unchecked. No measured shift was compared for Nb.", "limits": "There is no silicon channel, gate metal or fixed charge, and the layer was put at the interface by hand. The potentials have no explicit long-range electrostatics. PET-MAD's energies favour large dipoles more than r²SCAN's do, so it probably exaggerates differences between layers. The slab's free faces can set its gap. The melt's height is fixed by an assumed volume for each oxide, which the added thickness mostly repeats.", "note": "This is one small glass. Its step scatters from glass to glass by 0.6 to 1.2 V, depending on the layer, so only the mean of many is a prediction. A state's shares are as the DFT code divides it among the atoms, and another division would give other shares.", "zero_of_the_shifts": "The blank only adds HfO₂ to HfO₂, which should shift nothing, yet its vacuum step lies 0.26 ± 0.05 V from that of the stack with no layer, for an unknown cause. So the zero of these shifts is unsure by about that much, and those from the blank were mostly more negative than the measured ones.", "threshold_shift_of_all_cells_V": {"mean": -0.292, "standard_error": 0.065, "cells": 128, "mean_from_the_stack_with_no_layer": -0.027}, "r2SCAN": {"vacuum_step_hafnia_less_silica_eV": -0.819, "slab_gap_eV": 3.084, "highest_filled_state_shares": {"O": 0.96, "Si": 0.0, "Hf": 0.04, "Nb": 0.0, "Ta": 0.0}, "lowest_empty_state_shares": {"O": 0.32, "Si": 0.02, "Hf": 0.01, "Nb": 0.54, "Ta": 0.12}, "threshold_shift_V": -1.087, "largest_force_left_eV_per_angstrom": 0.114, "dopants": {"Nb": {"effective_coordination_number": 4.52, "oxygen_bond_angstrom": 1.92, "share_of_its_oxygens_on_Si": 0.24, "share_of_its_oxygens_on_Hf": 0.44}, "Ta": {"effective_coordination_number": 5.11, "oxygen_bond_angstrom": 1.947, "share_of_its_oxygens_on_Si": 0.36, "share_of_its_oxygens_on_Hf": 0.27}}, "Si_O_Si_bridges": 42, "oxygens_on_one_Si": 12, "O_O_bonds": 0}, "structure_from_the_learned_potentials": {"cell_angstrom": [10.5, 10.5, 30.0], "elements": "O O O O O Si O Si O O O O Si O Si O Si O Si O O O O Si O Si Si Si O Si O O O Si O Si Si O Si Si O O Si O O Si O Si O O O O O O O Si Si O O O O Si O O O O O O Si O O Si O Hf O O O O Hf Hf O O Hf O O Hf O O Hf O Hf O O O O O Hf O Hf O O O O O O O Hf O O O Hf Hf Hf O O Hf O Hf Hf O O O Hf Hf Hf O O O O O O Hf Hf Hf O O Hf O O O O O O Hf Nb Ta O O O O O O O Ta O O Nb O O O Nb O Nb O O O O Nb O Nb O O", "tags": "0001011101010110011000000001011011100000001011011100110001011111101111011222212112112211212122221211222212212112211212122211112221121112111112121111111111111111111111111111", "positions_angstrom": [[1.98, 3.914, 8.059], [7.871, 2.614, 8.177], [5.545, 5.747, 6.681], [4.369, 7.33, 9.753], [4.013, 0.08, 6.101], [10.284, 1.36, 11.511], [3.258, 5.101, 10.316], [9.469, 5.281, 11.007], [9.98, 6.447, 5.299], [8.702, 3.556, 14.406], [4.756, 4.007, 8.448], [5.308, 0.833, 11.888], [0.583, 4.335, 8.788], [5.893, 9.16, 10.631], [2.922, 8.165, 13.051], [0.914, 9.46, 9.038], [7.845, 2.907, 6.562], [10.487, 2.662, 12.462], [2.029, 0.048, 9.671], [8.814, 4.104, 6.041], [8.344, 1.584, 5.726], [6.611, 7.559, 8.358], [1.002, 4.284, 5.645], [5.262, 9.753, 6.717], [1.362, 9.98, 6.524], [8.335, 0.04, 6.249], [10.143, 5.045, 6.139], [9.811, 1.221, 16.677], [5.351, 8.254, 6.093], [5.721, 4.832, 12.331], [10.023, 0.159, 12.572], [2.798, 0.661, 8.352], [8.606, 6.662, 11.209], [4.686, 9.908, 11.45], [3.448, 1.598, 13.452], [9.176, 7.733, 5.937], [5.084, 4.227, 6.879], [10.095, 8.07, 7.234], [2.203, 3.553, 6.471], [0.196, 9.522, 7.59], [6.27, 3.27, 6.311], [4.989, 9.603, 8.304], [4.447, 2.153, 12.302], [9.394, 0.018, 7.504], [8.945, 1.544, 10.57], [4.418, 3.991, 10.01], [2.123, 1.965, 6.166], [3.707, 6.497, 10.985], [8.233, 1.034, 16.371], [5.82, 4.434, 10.744], [6.756, 10.362, 6.588], [8.835, 9.25, 5.32], [2.517, 7.328, 11.706], [4.29, 8.975, 12.716], [10.26, 2.956, 8.961], [2.582, 0.539, 6.753], [6.294, 7.138, 6.81], [3.271, 10.037, 10.603], [7.734, 7.048, 6.13], [4.717, 6.12, 12.234], [8.486, 4.138, 10.381], [10.088, 3.789, 13.583], [7.024, 5.311, 13.179], [3.05, 3.379, 17.951], [1.115, 1.025, 10.622], [10.331, 5.324, 7.742], [3.897, 2.671, 10.83], [0.386, 5.172, 10.189], [8.772, 2.778, 9.519], [5.21, 3.428, 13.004], [3.7, 4.014, 6.063], [5.508, 8.385, 9.262], [6.832, 3.492, 16.609], [1.8, 7.281, 23.173], [5.297, 0.598, 24.701], [0.049, 0.912, 22.875], [5.296, 3.405, 24.639], [1.813, 7.357, 20.964], [8.8, 2.031, 23.168], [9.465, 4.214, 18.363], [9.257, 9.83, 20.338], [1.797, 0.598, 24.696], [5.821, 9.599, 19.163], [5.793, 5.398, 15.613], [5.301, 8.658, 24.647], [5.3, 7.282, 23.178], [2.201, 2.019, 15.845], [1.252, 9.937, 20.307], [3.55, 9.947, 24.272], [5.455, 3.021, 18.691], [0.051, 9.949, 24.271], [4.773, 5.58, 18.375], [3.549, 0.913, 22.881], [8.8, 5.846, 24.698], [5.295, 5.845, 24.701], [7.053, 8.69, 22.696], [3.418, 6.646, 19.818], [0.049, 6.165, 22.879], [3.684, 2.742, 19.828], [10.288, 0.532, 18.051], [1.798, 5.845, 24.694], [3.549, 6.165, 22.878], [1.796, 3.406, 24.634], [7.049, 6.166, 22.886], [0.843, 4.079, 14.562], [3.543, 3.435, 22.684], [0.047, 4.694, 24.263], [4.126, 8.716, 19.936], [0.049, 8.686, 22.693], [8.793, 7.228, 21.128], [0.88, 4.14, 20.802], [3.545, 4.695, 24.265], [5.298, 2.031, 23.172], [2.738, 4.695, 20.286], [3.909, 0.712, 19.608], [7.05, 9.948, 24.277], [5.193, 6.654, 21.038], [1.798, 2.03, 23.165], [7.11, 2.764, 20.356], [1.802, 8.656, 24.642], [8.798, 3.407, 24.637], [0.044, 3.436, 22.68], [2.772, 7.96, 16.24], [6.718, 1.614, 17.495], [10.323, 0.945, 19.978], [10.211, 5.351, 19.888], [7.047, 3.439, 22.686], [7.049, 0.916, 22.887], [8.801, 8.658, 24.65], [3.0, 9.916, 16.051], [4.875, 2.017, 16.318], [7.047, 4.696, 24.27], [7.067, 6.503, 20.418], [3.063, 10.058, 20.934], [8.868, 2.054, 21.087], [8.804, 0.599, 24.698], [10.372, 8.246, 20.366], [3.251, 4.78, 15.964], [8.177, 8.476, 16.283], [10.485, 0.406, 15.382], [1.898, 2.032, 21.017], [3.558, 8.689, 22.691], [9.998, 7.731, 18.404], [8.8, 7.284, 23.178], [0.139, 9.632, 14.024], [8.245, 6.955, 13.132], [2.692, 7.259, 18.072], [6.869, 7.969, 19.141], [5.464, 10.397, 14.764], [8.222, 2.594, 18.581], [0.57, 8.098, 15.77], [6.954, 8.099, 13.817], [9.811, 5.112, 12.614], [1.617, 3.865, 16.326], [2.922, 7.283, 14.368], [8.818, 6.274, 14.827], [6.253, 8.978, 15.533], [6.034, 10.085, 17.283], [7.57, 4.694, 19.837], [6.742, 0.8, 19.485], [7.518, 4.792, 15.441], [0.559, 5.144, 17.221], [3.658, 1.037, 15.312], [4.896, 7.959, 16.112], [1.835, 9.382, 13.354], [0.305, 2.966, 19.35], [9.662, 8.198, 13.365], [4.78, 4.274, 17.131], [5.253, 2.427, 21.12], [9.543, 7.324, 16.683], [8.448, 5.564, 17.076], [10.269, 2.8, 16.76]]}, "structure_after_r2SCAN": {"cell_angstrom": [10.5, 10.5, 30.0], "elements": "O O O O O Si O Si O O O O Si O Si O Si O Si O O O O Si O Si Si Si O Si O O O Si O Si Si O Si Si O O Si O O Si O Si O O O O O O O Si Si O O O O Si O O O O O O Si O O Si O Hf O O O O Hf Hf O O Hf O O Hf O O Hf O Hf O O O O O Hf O Hf O O O O O O O Hf O O O Hf Hf Hf O O Hf O Hf Hf O O O Hf Hf Hf O O O O O O Hf Hf Hf O O Hf O O O O O O Hf Nb Ta O O O O O O O Ta O O Nb O O O Nb O Nb O O O O Nb O Nb O O", "tags": "0001011101010110011000000001011011100000001011011100110001011111101111011222212112112211212122221211222212212112211212122211112221121112111112121111111111111111111111111111", "positions_angstrom": [[1.98, 3.914, 8.059], [7.871, 2.614, 8.177], [5.545, 5.747, 6.681], [4.351, 7.302, 9.694], [4.013, 0.08, 6.101], [10.251, 1.312, 11.456], [3.221, 5.069, 10.269], [9.437, 5.26, 10.941], [9.98, 6.447, 5.299], [8.671, 3.509, 14.296], [4.756, 4.007, 8.448], [5.296, 0.812, 11.837], [0.583, 4.335, 8.788], [5.885, 9.118, 10.627], [2.859, 8.115, 12.948], [0.914, 9.46, 9.038], [7.845, 2.907, 6.562], [10.419, 2.657, 12.337], [2.028, 0.039, 9.665], [8.814, 4.104, 6.041], [8.344, 1.584, 5.726], [6.611, 7.559, 8.358], [1.002, 4.284, 5.645], [5.262, 9.753, 6.717], [1.362, 9.98, 6.524], [8.335, 0.04, 6.249], [10.143, 5.045, 6.139], [9.784, 1.157, 16.537], [5.351, 8.254, 6.093], [5.648, 4.797, 12.298], [9.982, 0.121, 12.513], [2.798, 0.661, 8.352], [8.555, 6.627, 11.076], [4.673, 9.876, 11.43], [3.355, 1.518, 13.318], [9.176, 7.733, 5.937], [5.084, 4.227, 6.879], [10.095, 8.07, 7.234], [2.203, 3.553, 6.471], [0.196, 9.522, 7.59], [6.27, 3.27, 6.311], [4.989, 9.603, 8.304], [4.392, 2.109, 12.235], [9.394, 0.018, 7.504], [8.922, 1.464, 10.495], [4.382, 3.959, 9.989], [2.123, 1.965, 6.166], [3.67, 6.472, 10.917], [8.219, 0.946, 16.181], [5.78, 4.392, 10.723], [6.756, 10.362, 6.588], [8.835, 9.25, 5.32], [2.462, 7.313, 11.584], [4.25, 8.905, 12.66], [10.26, 2.956, 8.961], [2.582, 0.539, 6.753], [6.294, 7.138, 6.81], [3.266, 10.007, 10.577], [7.734, 7.048, 6.13], [4.665, 6.096, 12.178], [8.468, 4.086, 10.371], [10.046, 3.762, 13.476], [6.982, 5.253, 13.095], [2.991, 3.272, 17.758], [1.111, 1.01, 10.604], [10.331, 5.324, 7.742], [3.852, 2.627, 10.764], [0.376, 5.173, 10.176], [8.774, 2.741, 9.507], [5.117, 3.397, 12.964], [3.7, 4.014, 6.063], [5.494, 8.37, 9.25], [6.692, 3.392, 16.354], [1.782, 7.048, 22.939], [5.279, 0.365, 24.467], [0.031, 0.678, 22.641], [5.278, 3.172, 24.405], [1.817, 7.174, 20.756], [8.782, 1.798, 22.934], [9.44, 4.138, 18.192], [9.281, 9.684, 20.163], [1.779, 0.365, 24.462], [5.801, 9.492, 18.943], [5.756, 5.408, 15.482], [5.283, 8.425, 24.413], [5.283, 7.049, 22.944], [2.109, 1.924, 15.693], [1.273, 9.733, 20.049], [3.532, 9.714, 24.039], [5.403, 2.9, 18.499], [0.033, 9.716, 24.037], [4.763, 5.459, 18.188], [3.531, 0.679, 22.647], [8.782, 5.613, 24.464], [5.277, 5.611, 24.467], [7.036, 8.457, 22.462], [3.416, 6.465, 19.607], [0.031, 5.931, 22.645], [3.681, 2.572, 19.656], [10.284, 0.458, 17.896], [1.78, 5.612, 24.46], [3.531, 5.932, 22.644], [1.778, 3.172, 24.4], [7.031, 5.933, 22.652], [0.828, 4.022, 14.416], [3.525, 3.202, 22.45], [0.029, 4.461, 24.029], [4.133, 8.52, 19.696], [0.031, 8.452, 22.459], [8.773, 7.058, 20.899], [0.861, 4.038, 20.626], [3.528, 4.462, 24.031], [5.28, 1.798, 22.938], [2.741, 4.512, 20.091], [3.926, 0.525, 19.442], [7.033, 9.715, 24.043], [5.181, 6.484, 20.823], [1.78, 1.797, 22.931], [7.107, 2.619, 20.134], [1.785, 8.423, 24.408], [8.78, 3.174, 24.403], [0.026, 3.203, 22.446], [2.665, 7.862, 16.091], [6.676, 1.511, 17.265], [10.365, 0.798, 19.829], [10.279, 5.287, 19.674], [7.03, 3.206, 22.452], [7.032, 0.683, 22.653], [8.783, 8.424, 24.416], [2.9, 9.815, 15.919], [4.778, 1.889, 16.17], [7.03, 4.463, 24.036], [7.05, 6.382, 20.182], [3.064, 9.818, 20.71], [8.829, 1.854, 20.861], [8.786, 0.366, 24.464], [10.364, 8.084, 20.165], [3.231, 4.68, 15.763], [8.089, 8.424, 16.089], [10.492, 0.345, 15.264], [1.855, 1.836, 20.778], [3.54, 8.456, 22.457], [9.923, 7.639, 18.202], [8.783, 7.051, 22.944], [0.106, 9.554, 13.937], [8.213, 6.92, 12.991], [2.63, 7.107, 17.892], [6.851, 7.862, 18.924], [5.38, 10.33, 14.602], [8.143, 2.543, 18.321], [0.477, 8.051, 15.587], [6.896, 8.052, 13.626], [9.757, 5.116, 12.546], [1.593, 3.789, 16.184], [2.803, 7.181, 14.224], [8.764, 6.227, 14.694], [6.148, 8.888, 15.328], [5.983, 9.982, 17.076], [7.616, 4.572, 19.668], [6.741, 0.691, 19.234], [7.45, 4.755, 15.286], [0.511, 5.08, 17.022], [3.547, 0.933, 15.175], [4.78, 7.89, 15.908], [1.804, 9.354, 13.251], [0.191, 2.861, 19.231], [9.627, 8.145, 13.201], [4.731, 4.155, 16.936], [5.251, 2.248, 20.901], [9.432, 7.259, 16.496], [8.364, 5.491, 16.934], [10.242, 2.734, 16.616]]}, "run_times": ["melt and quench of 2 cells with the learned potential PET-MAD, 64 runs (172 atoms): 2,526 to 6,703 s each on 4 vCPUs (AMD EPYC, Intel Xeon).", "r²SCAN relaxation, 128 runs (172 atoms): 105 to 1,336 s each on 16 vCPUs (AMD EPYC, Intel Xeon).", "HSE06 single point, 4 runs (172 atoms): 536 to 884 s each on 16 vCPUs (AMD EPYC)."]}